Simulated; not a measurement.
{"formula": "VRh2Pt6", "space_group": "C2/m", "property": "relaxed structure and formation energy", "method": {"name": "r²SCAN", "program": "dft", "known_error": "On magnetic metals in our tests, it missed measured formation enthalpies by 0.08 eV per atom and volumes by 2% on average. Its competing phases and elements may have used any of our builds. Put on one zero, their energies agreed within 0.13 meV per atom in nine of ten, but about one magnetic run in fifty ended in another state."}, "notes": ["A learned potential took the relaxation's first steps, and DFT finished it. No distortion of lower symmetry was looked for, except any that an order of spins or orbitals brings, so the crystal may be unstable against one.", "The values with spin–orbit coupling rest on a further run, with no atom moved and the spins started along c. All the others leave it out.", "The hull is built from a list of measured and predicted phases of these elements, in the same method. Most of those were relaxed by a learned potential and then loosely by DFT, which in a few left the potential's cell as it was.", "In our tests the cohesive energies of 22 transition metals missed by 0.4 eV per atom on average, and a compound carries its elements' errors in proportion.", "The states at the Fermi level are averaged over about 0.1 eV.", "A label such as Pt1 counts that element's sites, in the structure's order.", "The formation energy is relative to bcc V, fcc Rh and fcc Pt.", "Our list of phases has no other structure of this formula, so none was compared."], "caution": "Some of these results are doubtful; see the notes after them.", "values": {"formation_energy_eV_per_atom": -0.259, "energy_above_hull_meV_per_atom": 41, "cohesive_energy_eV_per_atom": 5.77, "band_gap_eV": 0.0, "states_at_fermi_level_per_eV_per_atom": 1.01, "unenhanced_sommerfeld_coefficient_mJ_per_K2_per_mol_of_atoms": 2.39, "density_g_per_cm3": 17.94, "volume_Å3_per_atom": 14.68, "magnetic_order": "ferrimagnetic", "kind_of_order_is_decided_in_this_method": true, "net_moment_μB_per_formula_unit": 1.2, "formation_energy_with_spin_orbit_eV_per_atom": -0.253, "band_gap_with_spin_orbit_eV": 0.0, "states_at_fermi_level_with_spin_orbit_per_eV_per_atom": 1.1, "dimensions_of_bonding": 3, "is_polar": false, "nearest_neighbours_Å": {"Rh–Pt": 2.67, "V–Pt": 2.67, "V–Rh": 2.67, "Pt–Pt": 2.69}, "neighbours": {"V": "4 Rh at 2.67 Å and 8 Pt (2 at 2.67 and 6 at 2.74 Å) [cuboctahedron]", "Rh": "2 V at 2.67 Å and 10 Pt at 2.67 to 2.82 Å [cuboctahedron]", "Pt1": "1 V at 2.67 Å, 8 Pt at 2.70 to 2.93 Å and 3 Rh (2 at 2.71 and 1 at 2.80 Å) [cuboctahedron]", "Pt2": "4 Rh (1 at 2.67, 1 at 2.69 and 2 at 2.78 Å), 5 Pt (2 at 2.69, 2 at 2.70 and 1 at 2.82 Å) and 3 V at 2.74 Å [cuboctahedron]", "Pt3": "9 Pt at 2.73 to 2.82 Å and 3 Rh (1 at 2.78 and 2 at 2.82 Å) [cuboctahedron]"}, "shortest_distances_of_other_pairs_Å": {"Rh–Rh": 3.71, "V–V": 3.86}, "lowest_mixture_of_other_formulas": [{"formula": "VPt8", "space_group": "I4/mmm", "share_of_atoms": 0.5, "formation_energy_eV_per_atom": -0.294, "structure_is_from": "the Materials Project"}, {"formula": "VRh4Pt4", "space_group": "I4/mmm", "share_of_atoms": 0.5, "formation_energy_eV_per_atom": -0.308, "structure_is_from": "our own calculations"}], "energy_above_that_mixture_meV_per_atom": 41}, "structure": {"cell": {"a": 8.742, "b": 3.856, "c": 8.274, "beta": 108.66}, "sites": [["V", "2a", 0, 0, 0], ["Rh", "4i", 0.3435, 0, 0.787], ["Pt", "4i", 0.0049, 0, 0.6784], ["Pt", "4i", 0.3313, 0, 0.1059], ["Pt", "4i", 0.334, 0, 0.4476]], "relaxed_in": "r²SCAN", "before_relaxation": {"source": "a calculated one from the Alexandria database", "space_group": "C2/m", "cell": {"a": 8.787, "b": 3.892, "c": 8.325, "beta": 108.42}, "sites": [["V", "2a", 0, 0, 0], ["Rh", "4i", 0.3434, 0, 0.7871], ["Pt", "4i", 0.0047, 0, 0.6782], ["Pt", "4i", 0.3314, 0, 0.1061], ["Pt", "4i", 0.3339, 0, 0.4474]]}}, "notes_on_the_results": {"notes": ["DFT often gives a metal weak moments that the real one lacks, so this one's may not be real."]}, "run_times": {"relaxation_and_ground_state": ["The learned potential PET-OMat, first guess at the structure, which DFT may not use (9 atoms): 8 s on 4 vCPUs (AMD EPYC).", "r²SCAN single point, 2 runs (9 atoms, 72 k-points, spin-polarised): 40 to 74 s each on 4 vCPUs (AMD EPYC).", "r²SCAN single point, 2 runs (spin-polarised, light settings): 73 s (9 atoms, 320 k-points) and 82 s (18 atoms, 160 k-points) on 16 vCPUs (AMD EPYC).", "r²SCAN relaxation, 4 runs (9 atoms): from 10 s (288 k-points, 5 steps) to 26 s (300 k-points, spin-polarised, 5 steps) on 16 vCPUs (AMD EPYC), summing to 66 s.", "r²SCAN single point (9 atoms, 320 k-points, light settings): 12 s on 4 vCPUs (AMD EPYC).", "r²SCAN single point, 14 runs (9 atoms): from 10 s (320 k-points, spin-polarised, light settings) to 24 s (675 k-points, spin-polarised) on 16 vCPUs (AMD EPYC), summing to 3.3 min.", "r²SCAN single point with band energies (9 atoms, 675 k-points, bands at 482 k-points, spin-polarised): 38 s on 16 vCPUs (AMD EPYC).", "r²SCAN single point with density of states (9 atoms, 144 k-points, 1,152-point k-mesh for the density of states, spin-polarised): 21 s on 16 vCPUs (AMD EPYC).", "r²SCAN+SOC single point with density of states (9 atoms, 144 k-points, 1,152-point k-mesh for the density of states): 69 s on 16 vCPUs (AMD EPYC).", "Together these used 2.6 vCPU-hours."]}}